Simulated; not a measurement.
{"formula": "Rb2Cu2TiS4", "space_group": "P4_2/mcm", "property": "surface energy and band edges", "of": {"face": "(0 0 1)", "termination": "half a plane of Rb, with 2 S at 2.06 Å beneath it as cut"}, "method": {"name": "r²SCAN on a slab, with HSE06 for the band edges that are marked so", "program": "dft", "known_error": "In our tests on ten faces, ionisation energies were on average 0.4 eV off in HSE06 and 0.8 in r²SCAN, and up to 1.1 and 1.7 too low (MgO), and seven faces' affinities 0.3 and 0.4 eV off on average, and up to 0.9 and 1.2; the surface energy is untested."}, "notes": ["The cut leaves half of one plane on each side, and a face that ends in a whole plane can have very different values.", "The cut breaks 25.6 Rb–S (3.47 Å) bonds per nm², for the two new faces together.", "The slab is bare and stoichiometric. A learned potential (PET-OMat) chose its cut and starting positions, from which r²SCAN relaxed it, with its middle held. A reconstruction may have been missed.", "The remaining notes are on the crystal's structure and ground state.", "r²SCAN puts Cu's and Ag's filled d levels too high, so such a compound's gap is typically 0.6 to 1.1 eV too narrow, and can close."], "caution": "Some of these results are doubtful; see the notes after them.", "values": {"surface_energy_J_per_m2": 0.35, "ionisation_energy_eV": 1.7, "electron_affinity_eV": -0.15, "ionisation_energy_hse06_eV": 2.28, "electron_affinity_hse06_eV": -0.36, "tensile_surface_stress_averaged_over_directions_N_per_m": -0.2, "outer_atoms_move_out_from_slab_middle_A": {"Rb": -0.45}}, "structure": {"cell": {"a": 5.591, "c": 13.294}, "sites": [["Rb", "4i", 0.2611, 0.2611, 0], ["Cu", "4e", 0, 0.5, 0.25], ["Ti", "2b", 0, 0, 0.25], ["S", "8o", 0.2387, 0.2387, 0.3454]], "relaxed_in": "r²SCAN", "starting_structure": "a measured one from the Crystallography Open Database", "slab": {"atoms": 36, "thickness_A": 26.6, "surface_cell": {"a": 5.59, "b": 5.59, "gamma": 90.0}}}, "ground_state": {"method": "r²SCAN", "program": "dft", "energy_above_hull_meV_per_atom": 0, "magnetic_order": "none"}, "notes_on_the_results": {"notes": ["The ionisation energy lies outside the usual range, so it may be wrong."]}, "run_times": {"this_property": ["The learned potential PET-OMat, first guess at the structure, which DFT may not use (18 atoms): 9 s on 4 vCPUs (AMD EPYC).", "The learned potential PET-OMat, screening and relaxations of candidate slabs, 3 runs (at most 128 atoms): from 66 s (1 face) to 5.2 min (12 faces) on 16 vCPUs (AMD EPYC), summing to 7.9 min.", "r²SCAN relaxation in a fixed cell, 6 runs (cell with vacuum): from 14 s (18 atoms, 9 k-points, 4 steps) to 3.0 min (54 atoms, 8 k-points, 6 steps) on 16 vCPUs (Intel Xeon), summing to 8.1 min.", "r²SCAN single point, 5 runs: from 12 s (18 atoms, 9 k-points, cell with vacuum) to 34 s (36 atoms, 20 k-points) on 4 vCPUs (Intel Xeon), summing to 1.8 min.", "r²SCAN single point, 7 runs (cell with vacuum): from 20 s (36 atoms, 16 k-points) to 1.8 min (108 atoms, 4 k-points) on 16 vCPUs, summing to 4.9 min.", "r²SCAN single point with band energies, 3 runs (cell with vacuum): from 47 s (36 atoms, 16 k-points, bands at 24 k-points) to 4.2 min (108 atoms, 4 k-points, bands at 12 k-points) on 16 vCPUs (Intel Xeon), summing to 7.9 min.", "r²SCAN single point with band energies, 2 runs (18 atoms, bands at 1 k-point): 10 s (16 k-points) and 14 s (32 k-points) on 4 vCPUs (Intel Xeon).", "HSE06 single point with band energies (18 atoms, 32 k-points, bands at 1 k-point): 27 s on 16 vCPUs (AMD EPYC).", "HSE06 single point, 3 runs (cell with vacuum): from 21 s (18 atoms, 9 k-points) to 5.2 min (72 atoms, 2 k-points) on 16 vCPUs (Intel Xeon), summing to 10 min.", "Together these used 11 vCPU-hours.", "These runs were for 3 cuts of its faces together."]}}